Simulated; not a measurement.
{"formula": "Li3MnRhO6", "space_group": "C2", "property": "orbital make-up of the electronic states", "method": {"name": "r²SCAN+U (U = 1.7 eV on Mn), with Löwdin's projections of the states", "program": "our DFT code", "known_error": "In our tests on eleven compounds of Cr to Ni, VASP's U, which acts on other orbitals than our DFT code's, gave the d states 1 to 9 points more of the valence edge, in one made the lowest empty state another band's, and moved the d states' centre up by up to 0.4 eV and the anion's p down by up to 0.6 in the five where those were compared, while another choice of orbitals often changes a share by 10 to 60% of itself."}, "notes": ["Our DFT code projects the states on free atoms' orbitals, made orthogonal by Löwdin's method, and our own script averages over energy, so counts and shares are approximate.", "A shell's centre is the mean energy of the middle 80% of its filled states, over all its element's atoms, and its marks are the means around their 10% and 90% points. Its count includes its share of the bonds, so a formally empty shell has one too.", "What a shell has below the lowest energy that is counted, as in the 2s bands of N, O and F, is left out, so its count can be short.", "Energies are from the valence-band top, and states are counted down to −12 eV. A shell may have gaps between its marks, so its centre is a mean and needn't be a level. Weight in a distant band can pull a mark far out, and the centre too.", "The U lowers the filled states of the shell that it acts on and raises the empty ones, so these figures depend on its size.", "The shares of the highest filled and the lowest empty state are means over any states that are degenerate with them. Those within 0.3 eV can differ, since a flatter band nearby can outweigh that state.", "The rest of the states lies in shells that aren't named, such as most elements' outer s, or in no orbital, as between the atoms. Most metals' empty p shells aren't projected on, so their neighbours' counts and shares take in part of that weight.", "The remaining notes are on the crystal's structure and ground state.", "r²SCAN+U can choose the wrong magnetic order, or give one to a crystal that really has none."], "caution": "The crystal's structure or ground state is in some doubt; see the notes after the results.", "structure": {"cell": {"a": 4.911, "b": 8.862, "c": 5.001, "beta": 106.57}, "sites": [["Li", "2a", 0, 0, 0], ["Li", "2a", 0, 0.3249, 0], ["Li", "2b", 0, 0.1476, 0.5], ["Mn", "2b", 0, 0.4897, 0.5], ["Rh", "2b", 0, 0.8118, 0.5], ["O", "4c", 0.2189, 0.6461, 0.7187], ["O", "4c", 0.2376, 0.3378, 0.7187], ["O", "4c", 0.2529, 0.4717, 0.2775]], "relaxed_in": "r²SCAN+U (U = 1.7 eV on Mn)", "starting_structure": "a calculated one from the Open Quantum Materials Database"}, "values": {"filled_shells": {"Mn 3d": {"electrons_per_atom": 4.8, "centre_eV": -4.37, "lower_mark_eV": -6.4, "upper_mark_eV": -1.7}, "Rh 4d": {"electrons_per_atom": 6.7, "centre_eV": -4.25, "lower_mark_eV": -6.5, "upper_mark_eV": -0.5}, "O 2p": {"electrons_per_atom": 5.0, "centre_eV": -3.23, "lower_mark_eV": -6.0, "upper_mark_eV": -1.1}}, "shares_within_0.3_eV_of_the_valence_band_top_percent": {"Rh 4d": 47, "O 2p": 46, "Mn 3d": 3, "the rest": 4}, "shares_within_0.3_eV_of_the_conduction_band_bottom_percent": {"Rh 4d": 48, "O 2p": 45, "Mn 3d": 3, "the rest": 3}, "shares_of_the_highest_filled_state_percent": {"O 2p": 51, "Rh 4d": 44, "Mn 3d": 3, "the rest": 3}, "shares_of_the_lowest_empty_state_percent": {"Rh 4d": 50, "O 2p": 42, "Mn 3d": 4, "the rest": 4}, "other_spins_edge_below_the_valence_band_top_eV": 0.36, "other_spins_edge_above_the_conduction_band_bottom_eV": 2.34, "top_and_bottom_have_opposite_spins": false}, "ground_state": {"method": "r²SCAN+U", "program": "our DFT code", "energy_above_hull_meV_per_atom": 76, "magnetic_order": "ferrimagnetic"}, "notes_on_the_results": {"notes": ["The remaining notes are on the crystal's structure and ground state.", "The electrons with a U may settle in several states, and this is the lowest that a search found in this cell.", "The crystal has moments on Rh, which has no U, and in our tests on such compounds so narrow a gap in r²SCAN+U was typically a seventh of HSE06's.", "The ground state leaves out spin–orbit coupling, which is strong on Rh, and can change or remove the moments, and with them the order and any gap."]}, "run_times": {"this_property": ["Our DFT code, r²SCAN+U single point with density of states (11 atoms, 294 k-points, 2,028-point k-mesh for the density of states, spin-polarised): 41 s on 16 vCPUs (AMD EPYC)."]}}